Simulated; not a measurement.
{"formula": "Na2CaV4O12", "space_group": "P4/nbm", "property": "refractive index and optical absorption", "method": {"name": "r²SCAN by independent particles, moved to HSE06's gap, without excitons, local fields, phonons or spin–orbit coupling", "program": "dft", "known_error": "In our tests on 54 crystals with direct gaps over 1.2 eV, it missed the refractive index measured below the gap by 3% on average, while Abbe numbers were about a quarter too high, and absorption near the edge was often only half the measured."}, "notes": ["The onsets share the error of HSE06's gap. In our tests on 35 oxides of early transition metals to which it gave over 4 eV, HSE06's gap was always wider than the measured one, mostly an edge of absorption, by 1.0 eV on average.", "The remaining notes are on the crystal's structure and ground state.", "In a chromate or an alkali metal's vanadate, the gap in r²SCAN can be too wide, as four were by 15 to 23% in our tests."], "values": {"refractive_index_at_long_wavelengths": 1.95, "electronic_permittivity": 3.79, "refractive_index_at_589_nm": 2.0, "refractive_index_at_589_nm_by_polarisation": {"across c": 2.0, "along c": 2.02}, "birefringence_at_long_wavelengths": 0.031, "birefringence_at_589_nm": 0.025, "abbe_number": 23, "onset_of_direct_absorption_at_1_per_μm_eV": 4.54, "onset_above_band_gap_eV": 0.1, "onset_of_direct_absorption_at_10_per_μm_eV": 4.74, "direct_absorption_at_589_nm_per_μm": 0, "efficiency_of_an_ideal_solar_cell_0.5_μm_thick_by_direct_absorption_percent": 0.0}, "structure": {"origin_choice": 2, "cell": {"a": 10.351, "c": 4.943}, "sites": [["Na", "4e", 0, 0, 0], ["Ca", "2a", 0.25, 0.25, 0], ["V", "8l", 0.527, 0.25, 0.5], ["O", "8m", 0.1291, 0.8709, 0.3502], ["O", "16n", 0.0604, 0.1834, 0.2594]], "relaxed_in": "r²SCAN", "starting_structure": "a calculated one from the Materials Project"}, "measured": ["The measured optical gap is 2.92 eV, at an unstated temperature, on a polycrystal, taken here to be of the form with space group P4/nbm (Liu et al., Journal of Alloys and Compounds, 2021).", "A measured optical gap includes the effect of vibrations, which usually narrow it, by as much as 1 eV in the widest gaps. The exciton's binding lowers it too, and only some calculations include that. It can lie above a calculated one where the gap is indirect or forbidden, or where it is read from a Tauc plot, which depends on the kind of transition that is assumed."], "ground_state": {"method": "r²SCAN", "program": "dft", "energy_above_hull_meV_per_atom": 0, "magnetic_order": "none"}, "notes_on_the_results": {"notes": ["Every transition is moved up by 1.19 eV, which makes the least direct gap 4.44 eV, as in HSE06. That is also its band gap.", "The transition across r²SCAN's least direct gap, at Γ, is forbidden or nearly so: its Kane energy 2|p|²/m is under 0.01 eV. The first transition at that point whose mean Kane energy is 1 eV or more lies 0.89 eV higher.", "The polarisations' onsets lie close together: their spread, from where one reaches 1 per μm to where all do, is 0.02 eV.", "Up to 11 eV, the mean ε₂, smoothed by 0.1 eV, has peaks of 5.3 at 5.5 eV, 4.8 at 6.6 eV, 5.5 at 8.7 eV and 3.6 at 10.1 eV."]}, "run_times": {"this_property": ["HSE06 single point with band energies (38 atoms, 12 k-points, bands at 4 k-points): 52 s on 16 vCPUs (AMD EPYC).", "r²SCAN single point with independent-particle optics, 2 runs (38 atoms, 32 k-points): 59 s (1 k-point for the optics, 110 empty bands) and 20 min (163 empty bands, k·p interpolation between the k-points) on 4 vCPUs (AMD EPYC).", "Together these used 99 vCPU-minutes."]}}